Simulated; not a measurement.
{"formula": "BaMgCoF6", "space_group": "C2/c", "property": "surface energy and band edges", "of": {"face": "(1 1 2)", "termination": "4 F, with MgCo at 0.51 Å beneath it as cut"}, "method": {"name": "r²SCAN+U (U = 2.3 eV on Co) on a slab, with HSE06 for the band edges that are marked so", "program": "dft", "known_error": "Magnets with a gap are untested, and on ten faces of other crystals ionisation energies were on average 0.8 eV too low in r²SCAN and 0.4 eV off in HSE06, and up to 1.7 and 1.1 too low. No slab in those tests had a U."}, "notes": ["The slab was started in the crystal's magnetic order, and no other was tried at the face.", "The band edges are the crystal's own, and leave out the face's states in the gap.", "The moments are sizes, for each element's outermost atoms, however deep those lie. Each is within a sphere whose radius is about 0.4 of its atom's shortest bond, so a change in that bond at the face changes the value by that alone.", "The cut breaks 5.2 Ba–F (2.61 Å), 2.6 Co–F (2.05 Å) and 2.6 Mg–F (1.99 Å) bonds per nm², for the two new faces together.", "The slab is bare and stoichiometric. A learned potential (PET-OMat) chose its cut and starting positions, from which r²SCAN+U relaxed it, with its middle held. A reconstruction may have been missed.", "The remaining notes are on the crystal's structure and ground state.", "The crystal's structure is within 0.1 Å of space group P-31c.", "In our tests on five chlorides and bromides, the gap in r²SCAN with a U was up to 1.5 eV too narrow. We have tested no fluoride, whose gap may be several eV too narrow.", "r²SCAN+U can choose the wrong magnetic order, or give one to a crystal that really has none.", "With a U, an order of the d orbitals can distort a crystal far more than it really does."], "caution": "Some of these results are doubtful; see the notes after them.", "values": {"surface_energy_J_per_m2": 0.5, "ionisation_energy_eV": 6.32, "electron_affinity_eV": 2.33, "ionisation_energy_hse06_eV": 6.82, "electron_affinity_hse06_eV": 1.67, "gap_at_face_eV": 3.84, "filled_surface_states_above_valence_top_eV": 0.15, "tensile_surface_stress_averaged_over_directions_N_per_m": 0.6, "outer_atoms_move_out_from_slab_middle_A": {"F": {"least": -0.19, "greatest": 0.01}}, "moment_within_spheres_of_topmost_atoms_μB": {"Co": 2.57}, "their_moment_within_spheres_in_the_crystal_μB": {"Co": 2.64}}, "structure": {"cell": {"a": 5.33, "b": 9.277, "c": 11.127, "beta": 90.07}, "sites": [["Ba", "4a", 0, 0, 0], ["Mg", "4e", 0, 0.3344, 0.25], ["Co", "4e", 0, 0.667, 0.25], ["F", "8f", 0.1167, 0.4964, 0.3524], ["F", "8f", 0.1815, 0.1906, 0.3508], ["F", "8f", 0.1936, 0.1864, 0.8503]], "relaxed_in": "r²SCAN+U (U = 2.3 eV on Co)", "starting_structure": "a calculated one from the Alexandria database", "slab": {"atoms": 90, "thickness_A": 17.8, "surface_cell": {"a": 5.33, "b": 14.49, "gamma": 90.0}}}, "ground_state": {"method": "r²SCAN+U", "program": "dft", "energy_above_hull_meV_per_atom": 30, "magnetic_order": "ferromagnetic", "kind_of_order_is_decided_in_this_method": false}, "notes_on_the_results": {"notes": ["In HSE06 the crystal and the slab may have their open shells in different states, so its band edges are less sure.", "In the slab's middle, the orbitals that have a U started from the crystal's own filling. Near its faces they went on from a thinner slab's, which had started from that too. The free atoms were slightly shaken. Some or all of the outer Co ions ended in another filling than the crystal's. The outer ions' other fillings weren't searched, and one may lie lower.", "The remaining notes are on the crystal's structure and ground state.", "The crystal's relaxation began in space group P-31c with 18 atoms in the primitive cell, and didn't keep that symmetry.", "The magnetic order is undecided, since the lowest states are too close to rank with confidence."]}, "run_times": {"this_property": ["The learned potential PET-OMat, first guess at the structure, which DFT may not use (18 atoms): 12 s on 4 vCPUs (AMD EPYC).", "The learned potential PET-OMat, screening and relaxations of candidate slabs, 4 runs: from 57 s (at most 96 atoms, 1 face) to 7.2 min (at most 200 atoms, 3 faces) on 16 vCPUs, summing to 14 min.", "r²SCAN+U relaxation in a fixed cell, 11 runs (spin-polarised): from 32 s (18 atoms, 48 k-points, 5 steps) to 16 min (54 atoms, 8 k-points, cell with vacuum, 18 steps) on 16 vCPUs (AMD EPYC), summing to 72 min.", "r²SCAN+U single point, 14 runs (spin-polarised): from 12 s (18 atoms, 56 k-points) to 12 min (90 atoms, 8 k-points, cell with vacuum) on 16 vCPUs, summing to 36 min.", "r²SCAN+U single point, 2 runs (18 atoms, 48 k-points, spin-polarised): 33 to 46 s each on 4 vCPUs (AMD EPYC).", "r²SCAN+U single point with band energies, 3 runs (90 atoms, 8 k-points, bands at 22 k-points, spin-polarised, cell with vacuum): 5.9 to 7.6 min each on 16 vCPUs (AMD EPYC), summing to 21 min.", "r²SCAN+U single point with band energies, 2 runs (18 atoms, bands at 1 k-point, spin-polarised): 17 s (24 k-points) and 18 s (30 k-points) on 4 vCPUs (AMD EPYC).", "HSE06 single point (18 atoms, 24 k-points, spin-polarised): 41 s on 16 vCPUs (AMD EPYC).", "HSE06 single point, 3 runs (54 atoms, 3 k-points, spin-polarised, cell with vacuum): 74 min to 1.8 h each on 16 vCPUs (AMD EPYC), summing to 4.5 h.", "Together these used 111 vCPU-hours.", "These runs were for 5 cuts of its faces together."]}}